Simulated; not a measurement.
{"formula": "Mg2Pd3Au3", "space_group": "Pmmm", "property": "Bader charges", "method": {"name": "r²SCAN, with Bader's analysis of the density", "program": "our DFT code", "known_error": "In our tests on over 100 crystals, our DFT code's and VASP's mean charges of an element differed by 0.01 e in the median, and by about 0.3 e at most, in perchlorates, where our DFT code's match a calculation with all the electrons."}, "notes": ["Sites are numbered by element in the order of the structure's list, and are given only where an element's atoms differ by 0.05 e or more.", "A Bader charge is not an oxidation state: in a salt it's usually smaller, and in an alloy it also counts how the atoms share the space.", "Our own script averages the atoms' charges, and gives any maximum of the density on a bond between two like atoms of a non-metal or metalloid to those atoms.", "Electrons between the atoms, as in an electride, count as an atom's unless the density has a maximum there.", "The values leave out spin–orbit coupling."], "structure": {"cell": {"a": 3.914, "b": 4.032, "c": 8.145}, "sites": [["Mg", "2q", 0, 0, 0.2408], ["Pd", "1b", 0.5, 0, 0], ["Pd", "2t", 0.5, 0.5, 0.2489], ["Au", "1d", 0.5, 0, 0.5], ["Au", "1e", 0, 0.5, 0], ["Au", "1g", 0, 0.5, 0.5]], "relaxed_in": "r²SCAN", "starting_structure": "a calculated one from the Alexandria database"}, "values": {"mean_charges_e": {"Mg": 1.63, "Pd": -0.47, "Au": -0.61}, "charges_of_unlike_sites_e": {"Pd1": -0.52, "Pd2": -0.45, "Au1": -0.58, "Au2": -0.73, "Au3": -0.53}, "mean_basin_volumes_Å3": {"Mg": 5.5, "Pd": 18.5, "Au": 20.7}}, "ground_state": {"method": "r²SCAN", "program": "our DFT code", "energy_above_hull_meV_per_atom": 0, "magnetic_order": "none"}, "run_times": {"this_property": ["Our DFT code, r²SCAN single point with Bader charges (8 atoms, 648 k-points): 31 s on 4 vCPUs (AMD EPYC)."]}}